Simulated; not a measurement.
{"series": "Loss of CF3 from MMe3(CF3) as a radical, in the gas", "what_changes": "the central atom, M", "about": "These values are gathered from the members' own records, and the series may have further members that aren't given here. A pair of members is compared in the methods that have both. The methods disagree on it if two put it in opposite orders, each by more than any stated margin, and it's otherwise too close to tell if one is within that margin. Signs are counted likewise. A percentage is null where the mean size is within the margin. Agreement between methods doesn't show that they're right.", "quantities": [{"quantity": "the reaction's enthalpy at 298 K, in kJ/mol", "methods_and_checks": ["Single points, in Gaussian bases, on PBE0-D3(BJ) structures, with shared vibrational and spin–orbit terms. CCSD(T) is in a triple-zeta basis, with MP2's correction to quadruple zeta. A member may never have been made. The check that follows covers only the members that are marked as within it. On 36 measured main-group bond enthalpies (nearly all to H, halogens or alkyls, and none of them to Ga or In), ωB97M-V is off by a mean of 10 kJ/mol (3.1%), and passes the marks that were set beforehand."], "members": [{"member": "SiMe3(CF3)", "note": "It's within the check.", "ωB97M-V": 402.9, "PBE0-D3(BJ)": 365.5, "r²SCAN-D4": 358.6, "ωB97M(2)": 396.2, "CCSD(T)": 390.3}, {"member": "GeMe3(CF3)", "note": "It's within the check.", "ωB97M-V": 348.9, "PBE0-D3(BJ)": 326.1, "r²SCAN-D4": 318.6, "ωB97M(2)": 350.8, "CCSD(T)": 348.9}, {"member": "SnMe3(CF3)", "note": "It's within the check.", "ωB97M-V": 301.6, "PBE0-D3(BJ)": 278.8, "r²SCAN-D4": 268.8, "ωB97M(2)": 300.5, "CCSD(T)": 298.6}], "agreement": {"margin": 4.0, "all methods": {"on_each_member's_sign": {"agree": 3, "disagree": 0}, "on_each_pair's_order": {"agree": 3, "disagree": 0}}, "PBE0-D3(BJ) against ωB97M-V": {"on_each_member's_sign": {"agree": 3, "disagree": 0}, "on_each_pair's_order": {"agree": 3, "disagree": 0}, "mean_difference": -27.7, "mean_absolute_difference_as_percent_of_the_mean_size": 7.9, "mean_absolute_difference_in_changes_between_members_as_percent_of_their_mean_size": 14.4}, "r²SCAN-D4 against ωB97M-V": {"on_each_member's_sign": {"agree": 3, "disagree": 0}, "on_each_pair's_order": {"agree": 3, "disagree": 0}, "mean_difference": -35.8, "mean_absolute_difference_as_percent_of_the_mean_size": 10.2, "mean_absolute_difference_in_changes_between_members_as_percent_of_their_mean_size": 13.8}, "ωB97M(2) against ωB97M-V": {"on_each_member's_sign": {"agree": 3, "disagree": 0}, "on_each_pair's_order": {"agree": 3, "disagree": 0}, "mean_difference": -1.97, "mean_absolute_difference_as_percent_of_the_mean_size": 0.9, "mean_absolute_difference_in_changes_between_members_as_percent_of_their_mean_size": 8.5}, "CCSD(T) against ωB97M-V": {"on_each_member's_sign": {"agree": 3, "disagree": 0}, "on_each_pair's_order": {"agree": 3, "disagree": 0}, "mean_difference": -5.2, "mean_absolute_difference_as_percent_of_the_mean_size": 1.5, "mean_absolute_difference_in_changes_between_members_as_percent_of_their_mean_size": 12.4}}}, {"quantity": "the length of the bond that breaks, in Å", "methods_and_checks": ["Relaxed in PBE0-D3(BJ), in the DFT code. On 33 measured gas-phase bond lengths, PBE0-D3(BJ) is off by a mean of 0.009 Å (0.5%), and passes the marks that were set beforehand."], "members": [{"member": "SiMe3(CF3)", "PBE0-D3(BJ)": 1.939}, {"member": "GeMe3(CF3)", "PBE0-D3(BJ)": 2.009}, {"member": "SnMe3(CF3)", "PBE0-D3(BJ)": 2.217}]}]}